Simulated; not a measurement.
{"formula": "LaRhSe3", "space_group": "Pnma", "property": "electric field gradients and quadrupole couplings", "method": {"name": "r²SCAN", "program": "dft", "known_error": "In our tests on 74 crystals, 83 quadrupole couplings of various elements lay typically 10% from the measured ones, and within 25% four times in five, though small ones can be far off."}, "notes": ["The gradients are for atoms at rest. Vzz is the tensor's principal value of largest size. A coupling is the size of eQVzz/h, for the isotope's tabulated quadrupole moment Q (Stone, IAEA, INDC(NDS)-0833, 2021). A site's number counts its element's sites in the structure's order."], "caution": "Some of these results are doubtful; see the notes after them.", "values": {"sites": {"La": {"Vzz_1e21_V_per_m2": 3.26, "asymmetry": 0.85, "Vzz_axis": "at 50° to its shortest bond (to Se)", "isotope": "139La", "quadrupole_coupling_size_MHz": 16.2, "highest_NQR_line_MHz": 3.21}, "Rh": {"Vzz_1e21_V_per_m2": -2.92, "asymmetry": 0.34}, "Se1": {"Vzz_1e21_V_per_m2": -6.72, "asymmetry": 0.64}, "Se2": {"Vzz_1e21_V_per_m2": 13.4, "asymmetry": 0.53}, "Se3": {"Vzz_1e21_V_per_m2": -18.1, "asymmetry": 0.2}}}, "structure": {"cell": {"a": 8.174, "b": 3.999, "c": 13.646}, "sites": [["La", "4c", 0.1051, 0.25, 0.1707], ["Rh", "4c", 0.329, 0.25, 0.951], ["Se", "4c", -0.0003, 0.25, 0.3994], ["Se", "4c", 0.1804, 0.25, 0.7884], ["Se", "4c", 0.3444, 0.25, 0.501]], "relaxed_in": "r²SCAN", "starting_structure": "a calculated one from the Open Quantum Materials Database"}, "ground_state": {"method": "r²SCAN", "program": "dft", "energy_above_hull_meV_per_atom": 4, "magnetic_order": "none"}, "notes_on_the_results": {"notes": ["Where the asymmetry is near 1, Vzz's sign and axis say little.", "The remaining notes are on the crystal's structure and ground state.", "In r²SCAN, a gap as narrow as this crystal's is often half the real one, or less."]}, "run_times": {"this_property": ["r²SCAN single point with electric field gradients (20 atoms, 84 k-points): 40 s on 4 vCPUs (Intel Xeon)."]}}